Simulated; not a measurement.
{"formula": "SrCu3Ru4O12", "space_group": "Im-3", "property": "a calculation that gave no result", "of": {"calculation": "a calculation of masses in HSE06", "settings": {"carriers": "both"}}, "method": {"name": "a calculation of masses in HSE06, for the crystal as relaxed in r²SCAN", "program": "dft"}, "notes": ["The remaining notes are on the crystal's structure and ground state.", "Without a U, r²SCAN can turn an insulating oxide or halide with moments into a metal.", "r²SCAN can give a metal moments that are too large, or that the real one lacks, and can choose the wrong order."], "caution": "The crystal's structure or ground state is in some doubt; see the notes after the results.", "structure": {"cell": {"a": 7.443}, "sites": [["Sr", "2a", 0, 0, 0], ["Cu", "6b", 0, 0.5, 0.5], ["Ru", "8c", 0.25, 0.25, 0.25], ["O", "24g", 0, 0.1751, 0.3113]], "relaxed_in": "r²SCAN", "starting_structure": "a calculated one from the Materials Project"}, "ground_state": {"method": "r²SCAN", "program": "dft", "energy_above_hull_meV_per_atom": 0, "magnetic_order": "ferrimagnetic"}, "notes_on_the_results": {"notes": ["It was stopped before it finished.", "The remaining notes are on the crystal's structure and ground state.", "The ground state leaves out spin–orbit coupling, which is strong on Ru, and can change or remove the moments, and with them the order and any gap."]}, "run_times": {"this_calculation": ["HSE06 single point with band energies, 125 runs (20 atoms, 5×5×5 k-mesh, spin-polarised): from 14 min to 26 min (both of those: bands at 8 k-points) on 32 vCPUs (AMD EPYC), summing to 45 h."]}}